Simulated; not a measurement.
{"formula": "MgInAlTe4", "space_group": "I-4", "property": "point defect", "of": {"defect": "In on Mg's site"}, "method": {"name": "HSE06 supercell at one k-point, with the atoms held where r²SCAN+rVV10 left them after a search in PBEsol, and corrected for its size", "program": "VASP 6.6.1, with our DFT code for the band gap and the permittivities, and pydefect 0.10.1 for the correction"}, "notes": ["Charges from +1 to −1 were calculated, in a supercell of 56 atoms whose images lie 12.4 Å apart. There, at one mean-value k-point, away from Γ, VASP relaxed twelve defect structures with PBEsol, and then, with r²SCAN+rVV10, the best at each charge that the defect held. A relaxation stops, often at its first step in the second functional, once it is predicted to gain under 4 meV more in the first or 8 meV in the second, and that gain is counted. One that runs out of steps may have up to 50 meV left. The size correction (after Kumagai and Oba) uses a static permittivity of 9.2 to 10.1 by axis.", "Only the nearest neighbours are listed, so longer bonds may be left out.", "The remaining notes are on the crystal's structure and ground state.", "The gap in r²SCAN+rVV10 is typically 20 to 30% too narrow, by our tests.", "With spin–orbit coupling a gap in r²SCAN+rVV10 is usually too narrow, so it needn't be nearer the real one than the gap without."], "caution": "Some of these results are doubtful; see the notes after them.", "values": {"host_band_gap_eV": 2.18, "stable_charges": null, "transition_levels": [{"charges": "+1/0", "above_valence_band_eV": null, "below_conduction_band_eV": null}, {"charges": "0/-1", "above_valence_band_eV": null, "below_conduction_band_eV": null}]}, "structure": {"cell": {"a": 6.198, "c": 12.212}, "sites": [["Mg", "2a", 0, 0, 0], ["In", "2c", 0, 0.5, 0.25], ["Al", "2b", 0, 0, 0.5], ["Te", "8g", 0.2144, 0.2608, 0.6303]], "relaxed_in": "r²SCAN+rVV10", "starting_structure": "a calculated one, made by putting other elements into a structure from the Materials Project or the Crystallography Open Database and relaxing it with the learned potential PET-OMat"}, "ground_state": {"method": "r²SCAN+rVV10", "program": "our DFT code", "energy_above_hull_meV_per_atom": 0, "magnetic_order": "none"}, "notes_on_the_results": {"notes": ["VASP then ran HSE06 on four of the defect's structures and on the perfect cell, with the atoms held. Those are the states that were stable in r²SCAN or might become so, and the hybrid hasn't tested any other charge. The valence-band top is the perfect cell's highest level, moved by r²SCAN's step from its k-point to the true top, and the gap of 2.2 eV is HSE06's by our DFT code. These values leave out spin–orbit coupling, which narrows the ground state's gap by 0.24 eV.", "As the Fermi level rises through the gap, the defect's charge seems to go from +1 to 0, then −1. (+1/0) isn't settled: at a charge of 0, the study in r²SCAN, with self-interaction taken out, traps its electron, and the hybrid binds it less than that study does, and by under 0.6 eV if at all, on a structure from that study. Whatever that state's energy, the charges +1 and −1 cross 1.91 eV above the valence-band top and 0.27 eV below the conduction-band bottom, so the donor level is at least that deep. (0/−1) isn't settled: at a charge of 0, the study in r²SCAN, with self-interaction taken out, traps its electron, and the hybrid binds it less than that study does, and by under 0.6 eV if at all, on a structure from that study. The charge of −1 may not be stable at all, since the state at a charge of 0 may lie lower.", "Counting from the valence-band top, the study from r²SCAN+rVV10's energies, in the same gap, has (+1/0) at 1.79 eV; (0/−1) unsettled at 2.01 eV. That study's energy at a charge of 0 isn't plain r²SCAN's, whose self-interaction tends to spread a carrier. The trapped electron's energy is taken from its orbital, as calculated in the same structure without that carrier. Not all of that study's levels are settled.", "At a charge of +1, it has 4 Te at 2.82 Å, where Mg had 4 Te at 2.80 Å. At a charge of −1, it has 4 Te at 3.06 to 3.33 Å, 1 In at 3.53 Å and 1 Al at 3.64 Å, where Mg had 4 Te at 2.80 Å, and lies 1.0 Å off the site.", "With self-interaction taken out, the study in r²SCAN traps an electron 0.39 eV from the conduction-band bottom, at a charge of 0. Methods can differ by half an eV or more on such a carrier, even on one structure.", "These further numbers aren't settled. A state at a charge of 0 isn't counted, since a carrier is bound less than in r²SCAN with its self-interaction taken out. If it is counted, then by HSE06's own states, at +1, 0 and −1, (+1/0) lies 0.28 eV below the conduction-band bottom, and (0/−1) lies 0.26 eV below the conduction-band bottom."], "on_the_method": {"known_error": "This sort of defect wasn't checked systematically, but donors' levels deeper than 0.1 eV were 0.3 eV from measured ones on average, and anion vacancies' 0.5 eV."}}, "run_times": {"this_property": ["Our DFT code, r²SCAN single point, 2 runs (7 atoms): 9 s (36 k-points) and 17 s (200 k-points) on 4 vCPUs (AMD EPYC).", "Our DFT code, r²SCAN single point with band energies, 2 runs (7 atoms, 36 k-points): 12 s (bands at 27 k-points) and 20 s (bands at 62 k-points) on 4 vCPUs (AMD EPYC).", "Our DFT code, HSE06 single point with band energies (7 atoms, 4×4×4 k-mesh, bands at 2 k-points): 43 s on 16 vCPUs (AMD EPYC).", "Our DFT code, r²SCAN single point with band energies (7 atoms, 75 k-points, bands at 4 k-points): 11 s on 4 vCPUs (Intel Xeon 6975P-C).", "Our DFT code, r²SCAN DFPT Γ-point phonons, permittivity and Born charges with their ground state (7 atoms, 75 k-points, 7×7×7 k-mesh for the density and further k-points of its own for the field's response): 2.9 min on 4 vCPUs (AMD EPYC).", "pydefect, finite-size charge corrections, 20 runs: 2 to 3 s each on 4 vCPUs, summing to 55 s.", "Its runs, timed or not, include those on the perfect crystal, and the semilocal search for the defect's structures."]}}